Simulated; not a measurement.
{"formula": "La12ZrIn3", "space_group": "P4/mmm", "property": "Bader charges", "method": {"name": "r²SCAN, with Bader's analysis of the density", "program": "our DFT code", "known_error": "In our tests on over 100 crystals, our DFT code's and VASP's mean charges of an element differed by 0.01 e in the median, and by about 0.3 e at most, in perchlorates, where our DFT code's match a calculation with all the electrons."}, "notes": ["Sites are numbered by element in the order of the structure's list, and are given only where an element's atoms differ by 0.05 e or more.", "A Bader charge is not an oxidation state: in a salt it's usually smaller, and in an alloy it also counts how the atoms share the space.", "Our own script averages the atoms' charges, and gives any maximum of the density on a bond between two like atoms of a non-metal or metalloid to those atoms.", "Electrons between the atoms, as in an electride, count as an atom's unless the density has a maximum there."], "caution": "The crystal's structure or ground state is in some doubt; see the notes after the results.", "values": {"mean_charges_e": {"La": 0.5, "Zr": -0.94, "In": -1.69}, "charges_of_unlike_sites_e": {"La1": 0.27, "La2": 0.6, "La3": 0.56, "La4": 0.44, "La5": 0.57, "In1": -1.73, "In2": -1.67}, "mean_basin_volumes_Å3": {"La": 30.4, "Zr": 37.5, "In": 40.9}}, "structure": {"cell": {"a": 5.066, "c": 20.438}, "sites": [["La", "1a", 0, 0, 0], ["La", "1b", 0, 0, 0.5], ["La", "2g", 0, 0, 0.2511], ["La", "4i", 0, 0.5, 0.1229], ["La", "4i", 0, 0.5, 0.375], ["Zr", "1c", 0.5, 0.5, 0], ["In", "1d", 0.5, 0.5, 0.5], ["In", "2h", 0.5, 0.5, 0.2519]], "relaxed_in": "r²SCAN", "starting_structure": "a calculated one from the Alexandria database"}, "ground_state": {"method": "r²SCAN", "program": "our DFT code", "energy_above_hull_meV_per_atom": 52, "magnetic_order": "ferrimagnetic", "kind_of_order_is_decided_in_this_method": false}, "notes_on_the_results": {"notes": ["The remaining notes are on the crystal's structure and ground state.", "The magnetic order is undecided, since the lowest states are too close to rank with confidence. DFT often gives a metal weak moments that the real one lacks, so this one's may not be real."]}, "run_times": {"this_property": ["Our DFT code, r²SCAN single point with Bader charges (16 atoms, 400 k-points, spin-polarised): 2.8 min on 16 vCPUs (AMD EPYC)."]}}